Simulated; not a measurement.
{"reaction": "PH2(NCO) → PH2 + NCO", "what": "Loss of NCO from (isocyanato)phosphine as a radical, in the gas", "ligands": {"NCO": "isocyanato"}, "about": "Each species is calculated as one uncharged molecule in vacuum, in its lowest form found, whatever its form in a real solid, liquid or vapour. Molecules are chosen to fill series, and some have never been made.", "series": ["Loss of NCO from MH2(NCO) as a radical, in the gas", "Loss of X from PH2X as a radical, in the gas", "Loss of NCO from P(NCO)Z2 as a radical, in the gas"], "method": {"program": "The DFT code, in Gaussian basis sets, with all electrons and scalar relativity (X2C).", "structures": "Shapes, conformers and spins were searched with the learned potential OrbMol-v2. The lowest few of each spin were then relaxed in PBE0-D3(BJ), which also gave the harmonic vibrations. That used x2c-TZVPPall on C and H, and the energies' basis on other atoms.", "energies": "Single points on those structures, each with a search for lower electronic states, in x2c-TZVPPall (quadruple zeta from K on) with added diffuse functions, and with no counterpoise correction. Open shells are unrestricted, and so is a singlet where that lowers it. Each species has the spin that is lowest in ωB97M-V, which is the main method. ωB97M(2) is a double hybrid.", "CCSD(T)": "On restricted Hartree–Fock orbitals, in x2c-TZVPPall, plus MP2's change on going to x2c-QZVPPall with added diffuse functions. Hf to Hg instead have cc-pwCVTZ-PP and cc-pwCVQZ-PP, with core potentials. The valence is correlated, with any shells just under it, and the rest is frozen. It isn't extrapolated to a complete basis.", "thermal_terms": "An ideal gas at 1 bar, of rigid rotors with PBE0-D3(BJ)'s unscaled harmonic vibrations. The entropy of modes under about 100 cm⁻¹ is damped by Grimme's formula. Only one conformer counts, so entropies and free energies of floppy molecules are rough. All the methods share these terms, and the spin–orbit shift.", "charges_and_bond_orders": "Intrinsic charges and spin populations come from the DFT code's own form of intrinsic atomic orbitals, and bond orders are Wiberg–Mayer indices in similar orbitals.", "spin_orbit_coupling": "Only degenerate radicals' first-order lowering is counted, from their PBE0 orbitals, or for a free atom from the DFT code's built-in PBE atom."}, "check_against_measurements": "This reaction counts as unchecked, as the check had too few cases like it. On 36 measured main-group bond enthalpies (nearly all to H, halogens or alkyls, and none of them to Ga or In), ωB97M-V is off by a mean of 10 kJ/mol (3.1%), and passes the marks that were set beforehand.", "check_of_the_search": "Of 139 random reactions that were searched again, with 2.5 times the effort and other random starts, 0 of 263 species and 2 of 32 saddles came out over 4 kJ/mol lower. The largest fall in a barrier was 41 kJ/mol (13%). The reaction enthalpies moved by a mean of 0.1 kJ/mol (0.04%). That leaves out 1 whose repeat hadn't ended.", "products_less_reactants": {"enthalpy_at_298_K_kJ_per_mol": {"ωB97M-V": 352.1, "PBE0-D3(BJ)": 347.9, "r²SCAN-D4": 332.8, "ωB97M(2)": 354.4, "CCSD(T)": 342.5}, "agreement": "The 5 values agree on its sign. They span 22 kJ/mol, or 6% of ωB97M-V's.", "its_parts_kJ_per_mol": {"ωB97M-V electronic energy": 367.8, "spin–orbit shift": -0.5, "PBE0-D3(BJ) zero-point energy": -20.0, "heating to 298 K": 4.8}, "PBE0-D3(BJ)_entropy_at_298_K_J_per_mol_K": 148, "ωB97M-V_Gibbs_energy_at_1_bar_kJ_per_mol": {"298 K": 308, "500 K": 276, "700 K": 245}, "D3(BJ)_dispersion's_part_of_PBE0's_value_kJ_per_mol": 5.0}, "the_broken_bond_in_PBE0-D3(BJ)": {"ligand": "NCO", "distances_Å": {"P–N": 1.703}, "bond_order": 0.87, "relaxed_force_constant_N_per_m": 343, "ligand's_intrinsic_charge_e": -0.4, "ligand's_Bader_charge_e": -0.78, "electronic_energy_to_part_the_unrelaxed_fragments_kJ_per_mol": 366, "their_relaxation_afterwards_kJ_per_mol": {"the rest": 0, "the ligand": -3}}, "ceilings_on_the_rate": {"method": "A rough ceiling, as no path was searched: the equilibrium constant, times the rate at which the two products would rejoin if every collision of hard spheres 5 Å across did so, and at most kT/h. A barrier to rejoining, a change of spin or the need to line up makes the real rate lower, perhaps by powers of ten. It's the forward rate alone, in the high-pressure limit, so a small molecule at a reactor's pressure can be far slower, and a surface far faster. The rates aren't checked against measurements, and an error of 10 kJ/mol changes one 8-fold at 300 °C. The methods share their entropies, whose error can be tenfold too, and isn't in the spread.", "200 °C": {"log10_of_the_rate_per_s": {"ωB97M-V": -21.0, "PBE0-D3(BJ)": -20.6, "r²SCAN-D4": -18.9, "ωB97M(2)": -21.3, "CCSD(T)": -20.0}, "spread_across_methods_in_powers_of_ten": 2.4, "in_ωB97M-V": {"set_by": "the products' parting", "ΔH_kJ_per_mol": 353, "log10_of_the_prefactor_of_exp(−ΔH/RT)_per_s": 17.9}}, "300 °C": {"log10_of_the_rate_per_s": {"ωB97M-V": -14.2, "PBE0-D3(BJ)": -13.9, "r²SCAN-D4": -12.5, "ωB97M(2)": -14.5, "CCSD(T)": -13.4}, "spread_across_methods_in_powers_of_ten": 2.0, "in_ωB97M-V": {"set_by": "the products' parting", "ΔH_kJ_per_mol": 352, "log10_of_the_prefactor_of_exp(−ΔH/RT)_per_s": 17.9}}, "400 °C": {"log10_of_the_rate_per_s": {"ωB97M-V": -9.5, "PBE0-D3(BJ)": -9.1, "r²SCAN-D4": -8.0, "ωB97M(2)": -9.6, "CCSD(T)": -8.7}, "spread_across_methods_in_powers_of_ten": 1.7, "in_ωB97M-V": {"set_by": "the products' parting", "ΔH_kJ_per_mol": 352, "log10_of_the_prefactor_of_exp(−ΔH/RT)_per_s": 17.8}}}, "species": [{"species": "PH2(NCO)", "name": "(isocyanato)phosphine", "formula": "CH2NOP", "spin": "singlet", "starts_relaxed": {"by the learned potential": 24, "by DFT, until clearly higher": 3}, "in_PBE0-D3(BJ)": {"bonds_to_the_centre": [{"ligand": "H", "count": 2, "distances_Å": {"P–H": 1.421}, "bond_order": 0.96, "relaxed_force_constant_N_per_m": 323, "ligand's_intrinsic_charge_e": 0.0}, {"ligand": "NCO", "count": 1, "distances_Å": {"P–N": 1.703}, "bond_order": 0.87, "relaxed_force_constant_N_per_m": 343, "ligand's_intrinsic_charge_e": -0.4}], "angles_degrees": {"H–P–H": [92], "H–P–N": [97]}, "centre's_charge_e": {"intrinsic": 0.4, "Bader": 1.79}, "dipole_moment_D": 2.18, "highest_filled_level_eV": -7.56, "orbital_gap_eV": 6.88, "zero_point_energy_kJ_per_mol": 82.0, "entropy_at_298_K_J_per_mol_K": 296, "strongest_harmonic_infrared_bands_[cm⁻¹,km/mol]": [[599, 52], [928, 48], [2377, 808], [2388, 60], [2398, 810]], "atoms_Å": "P 0.000 0.000 0.000; H -0.690 -1.228 -0.185; H -0.612 0.573 -1.147; O -1.179 1.779 3.235; C -1.071 1.229 2.214; N -1.059 0.664 1.157"}}, {"species": "PH2", "name": "phosphorus dihydride", "formula": "H2P", "spin": "doublet", "⟨S²⟩_in_ωB97M-V": 0.753, "starts_relaxed": {"by the learned potential": 8, "by DFT, until clearly higher": 3}, "in_PBE0-D3(BJ)": {"bonds_to_the_centre": [{"ligand": "H", "count": 2, "distances_Å": {"P–H": 1.423}, "bond_order": 1.0, "relaxed_force_constant_N_per_m": 329, "ligand's_intrinsic_charge_e": 0.01}], "angles_degrees": {"H–P–H": [91]}, "centre's_charge_e": {"intrinsic": -0.02, "Bader": 1.03}, "centre's_intrinsic_spin_population": 1.05, "dipole_moment_D": 0.58, "highest_filled_level_eV": -7.24, "orbital_gap_eV": 4.13, "zero_point_energy_kJ_per_mol": 35.3, "entropy_at_298_K_J_per_mol_K": 213, "strongest_harmonic_infrared_bands_[cm⁻¹,km/mol]": [[1116, 17], [2388, 48], [2398, 57]], "atoms_Å": "P 0.000 0.000 0.000; H -0.328 -0.285 1.355; H 1.155 -0.830 0.067"}}, {"species": "NCO", "name": "the neutral radical of the isocyanato ligand", "formula": "CNO", "smiles": "[N]=C=O", "spin": "doublet", "⟨S²⟩_in_ωB97M-V": 0.764}], "run_times": ["search over shapes, conformers and spins, with the learned potential OrbMol-v2, 3 runs (3 to 6 atoms): 6 to 23 s each on 4 vCPUs (AMD EPYC).", "PBE0-D3(BJ) relaxations and vibrations, in the DFT code, 3 runs (3 to 6 atoms): 12 to 67 s each on 4 vCPUs (AMD EPYC, Intel Xeon).", "single points in four functionals, with PBE0's charges and bond orders, in the DFT code, 3 runs (3 to 6 atoms): 11 to 35 s each on 4 vCPUs (AMD EPYC).", "CCSD(T) in a triple-zeta basis, and MP2 in a quadruple-zeta one, in the DFT code (6 atoms): 14 s on 8 vCPUs (AMD EPYC).", "CCSD(T) in a triple-zeta basis, and MP2 in a quadruple-zeta one, in the DFT code, 2 runs (3 atoms): 4 to 20 s each on 4 vCPUs (AMD EPYC).", "PBE0-D3(BJ) single points of the two unrelaxed fragments, in the DFT code (3 atoms): 9 s on 4 vCPUs (AMD EPYC)."]}